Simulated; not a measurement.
{"formula": "Sr6AgAu5", "space_group": "Cmmm", "property": "plasma frequency and Fermi velocity", "method": {"name": "r²SCAN", "program": "The DFT code and BoltzTraP2 26.3.1", "known_error": "In our tests on 28 metals, its plasma frequencies missed the measured ones by 13% in the median and were mostly too high, most of all in the magnets Fe and FeSn, at 1.7 and 2.6 times the measured."}, "notes": ["BoltzTraP2 interpolated the bands from 5213 irreducible k-points. The sums over the Fermi surface are at 300 K, without spin–orbit coupling. The plasma frequency is Drude's, unscreened. All electrons are taken to have one mean free path λ, which isn't calculated. Correlations that make electrons heavier are left out."], "values": {"plasma_frequency_eV": 5.32, "rms_fermi_velocity_1e5_m_per_s": 6.59, "resistivity_times_mean_free_path_1e-16_ohm_m2": 12.2, "lowest_plasma_frequency_eV": 5.23, "highest_plasma_frequency_eV": 5.45, "resistivity_times_mean_free_path_along_best_axis_1e-16_ohm_m2": 11.8, "resistivity_times_mean_free_path_along_worst_axis_1e-16_ohm_m2": 12.6}, "structure": {"cell": {"a": 5.407, "b": 16.248, "c": 7.612}, "sites": [["Sr", "4k", 0, 0, 0.2552], ["Sr", "8n", 0, 0.3312, 0.2515], ["Ag", "2b", 0.5, 0, 0], ["Au", "2c", 0.5, 0, 0.5], ["Au", "4i", 0, 0.1616, 0], ["Au", "4j", 0, 0.1668, 0.5]], "relaxed_in": "r²SCAN", "starting_structure": "a calculated one from the Alexandria database"}, "ground_state": {"method": "r²SCAN", "program": "dft", "energy_above_hull_meV_per_atom": 59, "magnetic_order": "none"}, "notes_on_the_results": {"notes": ["The plasma frequency is 5.45 eV along c, 5.27 along a and 5.23 along b, with a root mean square of 5.32. On their own k-mesh, these sums have 0.69 states per eV and atom at the Fermi level.", "The resistivity times λ is 11.8 × 10⁻¹⁶ Ω m² along c, 12.3 along a and 12.6 along b, with a harmonic mean of 12.2."]}, "run_times": {"this_property": ["r²SCAN single point with band energies, 17 runs (12 atoms, 144 k-points): from 11 s (bands at 116 k-points) to 80 s (bands at 868 k-points) on 16 vCPUs, summing to 12 min.", "BoltzTraP2, band interpolation and Boltzmann transport, 5 runs (12 atoms, 7 bands): from 6 s (285 irreducible k-points) to 34 s (1,881 irreducible k-points) on 4 vCPUs, summing to 71 s.", "BoltzTraP2, band interpolation and Boltzmann transport (12 atoms, 7 bands, 5,213 irreducible k-points): 1.8 min on 32 vCPUs (AMD EPYC).", "Together these used 4.2 vCPU-hours."]}}